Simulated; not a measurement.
{"formula": "BaPtSnSi2", "space_group": "I4mm", "property": "electric field gradients and quadrupole couplings", "method": {"name": "r²SCAN", "program": "dft", "known_error": "These runs use's own PAW data, which differ from the ground state's."}, "notes": ["The gradients are for atoms at rest. Vzz is the tensor's principal value of largest size. A coupling is the size of eQVzz/h, for the isotope's tabulated quadrupole moment Q (Stone, IAEA, INDC(NDS)-0833, 2021).", "Spin–orbit coupling is left out, which can move the gradients at and beside Pt and Sn. In our tests it moved some heavy elements' by next to nothing, and Bi's in Bi₂Se₃ by over half.", "We haven't compared a gradient at Pt with measurement, so the known error doesn't cover it."], "caution": "Some of these results are doubtful; see the notes after them.", "values": {"sites": {"Ba": {"Vzz_1e21_V_per_m2": 0.93, "asymmetry": 0.0, "isotope": "137Ba", "quadrupole_coupling_size_MHz": 5.29, "highest_NQR_line_MHz": 2.64}, "Pt": {"Vzz_1e21_V_per_m2": 5.06, "asymmetry": 0.0, "Vzz_axis": "along c"}, "Sn": {"Vzz_1e21_V_per_m2": -7.0, "asymmetry": 0.0}, "Si": {"Vzz_1e21_V_per_m2": 4.73, "asymmetry": 0.02}}}, "structure": {"cell": {"a": 4.598, "c": 10.534}, "sites": [["Ba", "2a", 0, 0, 0], ["Pt", "2a", 0, 0, 0.3395], ["Sn", "2a", 0, 0, 0.6042], ["Si", "4b", 0, 0.5, 0.2541]], "relaxed_in": "r²SCAN", "starting_structure": "a calculated one from the Open Quantum Materials Database"}, "ground_state": {"method": "r²SCAN", "program": "dft", "energy_above_hull_meV_per_atom": 95, "magnetic_order": "none"}, "notes_on_the_results": {"notes": ["By Löwdin's projections in the DFT code, Pt's d orbitals hold 8.96 electrons, and dxy + dx²−y² − (dxz + dyz)/2 − dz² is −0.14, with z along the axis of Vzz. These counts move charge from anions to cations, so they compare only between sites with like neighbours, and to about 0.03 electron. A positive imbalance makes Vzz more positive, but uneven p orbitals, which aren't counted, often outweigh it.", "The gradient at Pt is what is left of large parts that cancel.", "At Ba, Sn and Si, a coarser mesh of k-points may change the gradient by up to a quarter, or by 0.04 × 10²¹ V/m² where it is small."]}, "run_times": {"this_property": ["r²SCAN single point with electric field gradients (5 atoms, 3,888 k-points): 31 s on 4 vCPUs (Intel Xeon).", "r²SCAN single point with electric field gradients on a coarser k-mesh as a check (5 atoms, 1,600 k-points): 44 s on 4 vCPUs (Intel Xeon).", "r²SCAN single point (5 atoms, 864 k-points): 17 s on 4 vCPUs (AMD EPYC).", "Together these used 6.1 vCPU-minutes."]}}